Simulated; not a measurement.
{"formula": "HoZnIn", "space_group": "P6_3/mmc", "property": "Bader charges", "method": {"name": "r²SCAN, with Bader's analysis of the density", "program": "our DFT code", "known_error": "In our tests on ten compounds of lanthanides with 4f in the core, our DFT code's charge on the lanthanide was 0.03 to 0.08 e higher than VASP's, and no other element's differed by more."}, "notes": ["A Bader charge is not an oxidation state: in a salt it's usually smaller, and in an alloy it also counts how the atoms share the space.", "Our own script averages the atoms' charges, and gives any maximum of the density on a bond between two like atoms of a non-metal or metalloid to those atoms.", "Electrons between the atoms, as in an electride, count as an atom's unless the density has a maximum there.", "The remaining notes are on the crystal's structure and ground state.", "Ho is calculated as trivalent, with its 4f electrons held in the core, so their moment and levels are left out. Its PAW file is pslibrary's, regenerated with an added f projector that was set by agreement with VASP."], "caution": "The crystal's structure or ground state is in some doubt; see the notes after the results.", "structure": {"cell": {"a": 4.604, "c": 7.225}, "sites": [["Ho", "2a", 0, 0, 0], ["Zn", "2c", "1/3", "2/3", 0.25], ["In", "2d", "1/3", "2/3", 0.75]], "relaxed_in": "r²SCAN", "starting_structure": "a calculated one from the Materials Project"}, "values": {"mean_charges_e": {"Ho": 1.45, "Zn": -0.54, "In": -0.91}, "mean_basin_volumes_Å3": {"Ho": 18.2, "Zn": 20.2, "In": 27.9}}, "ground_state": {"method": "r²SCAN", "program": "our DFT code", "energy_above_hull_meV_per_atom": 0, "magnetic_order_without_4f_moments": "none"}, "notes_on_the_results": {"notes": ["The remaining notes are on the crystal's structure and ground state.", "Learned potentials relaxed some other structures of this formula and put them higher, and DFT didn't calculate them, so one may still be lower."]}, "run_times": {"this_property": ["Our DFT code, r²SCAN single point with Bader charges (6 atoms, 847 k-points): 13 s on 4 vCPUs (AMD EPYC)."]}}